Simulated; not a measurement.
{"formula": "KCN", "space_group": "Pmmn", "property": "Seebeck coefficient against doping and temperature", "of": {"carriers": "electrons"}, "method": {"name": "Boltzmann equation at a constant relaxation time, on HSE06's bands with spin–orbit coupling, as our own script fitted them to its levels and r²SCAN's", "program": "The DFT code and BoltzTraP2 26.3.1", "known_error": "In our only tests with gaps over 1 eV in r²SCAN, on three oxides and TiCoSb, whose gaps reach 2.2 eV, it fell short of all 14 measured coefficients, typically by a third."}, "notes": ["BoltzTraP2 interpolated the bands from 223 k-points that symmetry leaves distinct, and misses further points near the edges by about 1 meV.", "Each mass is that of one parabolic band with as many electrons and the same conductivity or Seebeck coefficient.", "The values without an axis are for grains of all orientations side by side.", "While one sign of carrier conducts, the coefficient depends on how the relaxation time changes with energy, and not on its length. The second set of values has scattering in proportion to the density of states, which in doped crystals missed measurements by more, nearly always falling short, and sometimes had the wrong sign.", "Doping only moves the Fermi level in the static crystal's bands, which is crude at 10²¹ per cm³. Phonon drag and polarons are left out, and whether the crystal can be so doped or so heated isn't calculated.", "The remaining notes are on the crystal's structure and ground state.", "The gap in r²SCAN is typically 20 to 30% too narrow, by our tests."], "structure": {"origin_choice": 2, "cell": {"a": 4.199, "b": 6.085, "c": 5.3}, "sites": [["K", "2a", 0.25, 0.25, 0.225], ["C", "2b", 0.25, 0.75, 0.3593], ["N", "2b", 0.25, 0.75, 0.1387]], "relaxed_in": "r²SCAN", "starting_structure": "a calculated one from the Materials Cloud three-dimensional crystals database, as copied in the data set Massive Atomic Diversity"}, "values": {"net_doping_per_cm3": [1e+18, 1e+19, 1e+20, 1e+21], "seebeck_coefficient_microvolt_per_K": {"300 K": [-545, -349, -167, -74], "600 K": [-663, -466, -276, -133], "900 K": [-740, -542, -347, -177]}, "seebeck_coefficient_with_scattering_by_density_of_states_microvolt_per_K": {"300 K": [-486, -290, -115, 4], "600 K": [-578, -380, -189, -43], "900 K": [-643, -445, -251, -91]}, "seebeck_coefficient_by_axis_microvolt_per_K": {"a": {"300 K": [-540, -344, -161, -67], "600 K": [-654, -457, -267, -132], "900 K": [-738, -541, -347, -184]}, "b": {"300 K": [-547, -351, -170, -73], "600 K": [-663, -465, -275, -126], "900 K": [-732, -534, -339, -164]}, "c": {"300 K": [-545, -348, -167, -91], "600 K": [-681, -484, -296, -165], "900 K": [-776, -578, -384, -216]}}, "conductivity_over_relaxation_time_1e18_per_ohm_m_s": {"300 K": [0.023, 0.23, 2.2, 18], "600 K": [0.02, 0.2, 1.9, 16], "900 K": [0.017, 0.17, 1.7, 15]}, "conductivity_over_relaxation_time_by_axis_1e18_per_ohm_m_s": {"a": {"300 K": [0.017, 0.17, 1.7, 12], "600 K": [0.014, 0.14, 1.4, 11], "900 K": [0.012, 0.12, 1.2, 10]}, "b": {"300 K": [0.042, 0.42, 4.1, 35], "600 K": [0.038, 0.38, 3.7, 31], "900 K": [0.032, 0.32, 3.1, 27]}, "c": {"300 K": [0.0083, 0.083, 0.8, 6.9], "600 K": [0.0076, 0.076, 0.75, 7.2], "900 K": [0.0075, 0.075, 0.75, 7.5]}}, "fermi_level_above_the_conduction_band_bottom_eV": {"300 K": [-0.1, -0.04, 0.04, 0.19], "600 K": [-0.26, -0.14, -0.01, 0.16], "900 K": [-0.46, -0.28, -0.09, 0.12]}, "conductivity_mass_in_electron_masses": {"300 K": [1.2, 1.2, 1.3, 1.6], "600 K": [1.4, 1.4, 1.4, 1.7], "900 K": [1.6, 1.6, 1.7, 1.9]}, "seebeck_mass_in_electron_masses": {"300 K": [1.5, 1.5, 1.5, 2.6], "600 K": [1.9, 1.9, 1.9, 2.6], "900 K": [2.2, 2.2, 2.3, 2.6]}, "highest_power_factor_over_relaxation_time_1e10_W_per_m_K2_s": {"300 K": 9.8, "600 K": 29, "900 K": 47}, "doping_at_that_power_factor_per_cm3": {"300 K": 1e+21, "600 K": 1e+21, "900 K": 1e+21}, "seebeck_coefficient_at_that_power_factor_microvolt_per_K": {"300 K": -74, "600 K": -133, "900 K": -177}, "with_a_coefficient_of_at_least_100_microvolt_per_K": {"highest_power_factor_over_relaxation_time_1e10_W_per_m_K2_s": {"300 K": 6.9}, "doping_at_that_power_factor_per_cm3": {"300 K": 3e+20}, "seebeck_coefficient_at_that_power_factor_microvolt_per_K": {"300 K": -101}}, "gap_of_these_bands_eV": 6.89}, "ground_state": {"method": "r²SCAN", "program": "dft", "energy_above_hull_meV_per_atom": 121, "magnetic_order": "none"}, "notes_on_the_results": {"notes": ["The bands are r²SCAN's, corrected by a fit to HSE06's own levels at 64 k-points. Near the edges the fit misses a point that is left out of it by about 2 meV, on average.", "The bands have a gap of 6.89 eV, against a gap of 5.68 eV in r²SCAN with spin–orbit coupling.", "Within 0.3 eV of their bottom, the conduction bands have minima at Γ (one valley) and at a point near k = (0.35, 0, 0.5) (2 valleys, 0.19 eV higher). Here k is in the reciprocal axes of the conventional cell. Valleys with a barrier of under 15 meV between them count as one.", "The highest power factor is sought among the dopings of 10¹⁷ to 10²¹ per cm³ that give the coefficient the carriers' own sign, and leave the Fermi level within 0.5 eV of the gap. At 300, 600 and 900 K it is still rising at one of those limits. At 300 K its coefficient is under 100 μV/K in size, so the carriers' own conduction of heat would leave a poor thermoelectric."]}, "run_times": {"this_property": ["r²SCAN+SOC single point with band energies, 2 runs (6 atoms, 72 k-points): 10 s (bands at 60 k-points) and 10 s (bands at 154 k-points) on 16 vCPUs (Intel Xeon).", "r²SCAN+SOC single point with band energies, 4 runs (6 atoms, 72 k-points): from 8 s (bands at 18 k-points) to 12 s (bands at 16 k-points) on 4 vCPUs (Intel Xeon), summing to 40 s.", "Gaussian-process model of a hybrid's correction to the bands, 3 runs: 1 to 2 s each on 4 vCPUs (AMD EPYC), summing to 4 s.", "HSE06+SOC single point with band energies, 2 runs (6 atoms, 54 k-points, light settings): 50 s (bands at 20 k-points) and 75 s (bands at 28 k-points) on 16 vCPUs (Intel Xeon).", "BoltzTraP2, band interpolation and Boltzmann transport (6 atoms, 8 bands, 223 irreducible k-points): 5 s on 4 vCPUs (AMD EPYC).", "BoltzTraP2, band interpolation and search for valleys (6 atoms, 8 bands, 223 irreducible k-points): 3 s on 4 vCPUs (AMD EPYC).", "Together these used 42 vCPU-minutes."]}}